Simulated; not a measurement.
{"material": "Li(110) on Mo₂C(111) (ζ-Fe₂N structure)", "family": "metal films on conducting carbides and nitrides", "design": {"metal": "Li(110)", "substrate": "Mo2C(111)"}, "interface": "Li(110) on Mo₂C(111) (ζ-Fe₂N structure)", "metal_structure": "bcc", "model": "A clean film on a clean face, at 0 K. It is strained to a common cell with at least six of its atoms to a layer, and never to a smaller one or a multiple of that, even where the two lattices match, so it usually meets the face at many different sites. The work of adhesion is the work to part them, or twice the metal's surface energy if that is less. The contact angle follows from it by the Young–Dupré equation.", "method": "r²SCAN+rVV10 with PAW at 450 eV, in the DFT code. The learned potential PET-MAD searched for the face's reconstruction and the film's placing, and DFT relaxed the lowest that it found, with the ceramic's lower half held and the film's outer layers rigid. There is no dipole correction. Each material's crystal and surface energy, and an insulator's band edges, were calculated once beforehand, and aren't among this design's timed runs.", "check_against_measurements": {"summary": "The work of adhesion was compared with published wetting, mostly read at second hand (Samsonov 1980, Xiao 1996, Nicholas 1998, Frage 2002, and others). Nearly all is of liquid drops, whose works were divided by 0.78, the median ratio of the liquids' measured tensions to the calculated surface energies. Only six pairs on these crystals were scored, too few for a verdict. Changes between Ag, Cu, Co and Ni on TiN were 0.89 J/m² off, against 1.68 for predicting none. The one change of substrate was 2.7 J/m² off, against a single doubtful angle for Co on ZrN, so the least change is supported only for a change of metal. On TiN and TiC, Ag, Cu, Co and Sn came out 0.5 to 1.2 J/m² too high. Pairs that reacted in the laboratory or were disputed were left out, though some are allowed here, such as Co on TiC. The angle was not scored, and the height is unchecked. Those six are all on the rock salt structure. Two that were found later, Cu on Mo₂C and Ag on Ti₂SnC, were missed by 0.1 and 0.2 J/m². The second was calculated to wet fully, so its value is just twice silver's surface energy. The other structures are unchecked, as are films of Sb, Bi and compounds.", "properties": {"work of adhesion": {"bar": "missed, with an error in a change of 1.30 J/m² where at most 0.45 was allowed, on 4 independent changes where 8 were needed", "least_change_taken_as_resolved": "1.5 J/m²"}}}, "caution": "Some of these results are doubtful; see the notes after them.", "work_of_adhesion_J_per_m2": 1.1, "work_to_part_J_per_m2": 2.49, "work_to_part_before_sides_relax_J_per_m2": 2.89, "work_to_part_by_PET_MAD_J_per_m2": 2.16, "given_back_as_sides_relax_J_per_m2": {"film": 0.29, "ceramic": 0.1}, "contact_angle_degrees": 0, "metal_surface_energy_J_per_m2": 0.55, "ceramic_surface_energy_mean_of_both_faces_J_per_m2": 3.09, "first_layer_above_highest_ceramic_atom_angstrom": 1.27, "first_layer_to_nearest_ceramic_atom": {"Li–Mo": {"least_angstrom": 2.69, "mean_angstrom": 2.88, "film_atoms": 12, "film_atoms_near_the_least": 12, "near_means_within_angstrom": 0.35}, "Li–C": {"least_angstrom": 2.02, "mean_angstrom": 2.72, "film_atoms": 12, "film_atoms_near_the_least": 6, "near_means_within_angstrom": 0.35}}, "in_the_top_angstrom_of_a_cell_of_the_bare_face": "3 Mo and 2 C", "area_angstrom2": 98.0, "film_principal_strains": [0.018, -0.0604], "angle_as_laid_between_film_shortest_in_plane_bond_and_face_shortest_repeat_degrees": 51.2, "k_mesh": [4, 2, 1], "crystals": ["Mo₂C is indexed in Pbcn, with a = 4.718 Å, b = 6.040 Å, c = 5.197 Å, as DFT relaxed it. It started from the Materials Project's entry mp-1552, which PET-MAD relaxed first."], "structure_relaxed_by_PET_MAD": {"cell_angstrom": [[7.02, 0.0, 0.0], [0.677, 13.955, 0.0], [0.0, 0.0, 28.293]], "elements": ["Mo", "Mo", "Mo", "Mo", "Mo", "Mo", "C", "C", "C", "C", "Mo", "Mo", "Mo", "Mo", "C", "C", "C", "C", "Mo", "Mo", "Mo", "Mo", "Mo", "Mo", "Mo", "Mo", "Mo", "Mo", "Mo", "Mo", "C", "C", "C", "C", "Mo", "Mo", "Mo", "Mo", "C", "C", "C", "C", "Mo", "Mo", "Mo", "Mo", "Mo", "Mo", "Mo", "Mo", "Mo", "Mo", "Mo", "Mo", "C", "C", "C", "C", "Mo", "Mo", "Mo", "Mo", "C", "C", "C", "C", "Mo", "Mo", "Mo", "Mo", "Mo", "Mo", "Li", "Li", "Li", "Li", "Li", "Li", "Li", "Li", "Li", "Li", "Li", "Li", "Li", "Li", "Li", "Li", "Li", "Li", "Li", "Li", "Li", "Li", "Li", "Li", "Li", "Li", "Li", "Li", "Li", "Li", "Li", "Li", "Li", "Li", "Li", "Li", "Li", "Li", "Li", "Li", "Li", "Li", "Li", "Li", "Li", "Li", "Li", "Li"], "positions_angstrom": [[2.748, 0.836, 5.5], [6.596, 7.814, 5.5], [5.554, 0.463, 6.064], [2.382, 7.441, 6.064], [4.606, 5.487, 6.278], [1.435, 12.465, 6.278], [4.188, 2.102, 6.064], [1.017, 9.079, 6.064], [2.575, 5.328, 6.086], [6.423, 12.306, 6.086], [0.549, 5.262, 6.608], [4.397, 12.239, 6.608], [2.688, 3.382, 6.91], [6.536, 10.36, 6.91], [0.608, 3.217, 6.891], [4.456, 10.195, 6.891], [6.092, 6.743, 7.039], [2.92, 13.72, 7.039], [5.583, 3.144, 7.264], [2.412, 10.121, 7.264], [0.728, 1.204, 7.472], [4.576, 8.181, 7.472], [3.727, 0.91, 8.03], [0.555, 7.887, 8.03], [2.688, 6.031, 8.271], [6.536, 13.009, 8.271], [5.586, 5.739, 8.809], [2.415, 12.717, 8.809], [0.778, 3.809, 9.06], [4.626, 10.786, 9.06], [0.285, 0.193, 9.286], [4.134, 7.17, 9.286], [5.719, 3.682, 9.286], [2.548, 10.659, 9.286], [3.641, 3.549, 9.51], [7.489, 10.526, 9.51], [5.887, 1.66, 9.878], [2.717, 8.639, 9.875], [3.809, 1.513, 10.076], [0.639, 8.49, 10.075], [2.203, 4.978, 10.074], [6.046, 11.952, 10.077], [1.733, 1.38, 10.281], [5.583, 8.359, 10.287], [0.76, 6.424, 10.546], [4.61, 13.404, 10.552], [3.643, 6.154, 11.063], [7.485, 13.125, 11.06], [5.836, 4.28, 11.324], [2.663, 11.257, 11.321], [1.799, 3.941, 11.886], [5.649, 10.926, 11.902], [3.957, 2.0, 12.115], [0.798, 8.971, 12.115], [7.325, 5.384, 12.338], [4.146, 12.361, 12.344], [1.888, 1.902, 12.352], [5.755, 8.884, 12.365], [6.831, 1.786, 12.509], [3.68, 8.773, 12.513], [5.826, 6.845, 12.76], [2.63, 13.82, 12.734], [3.802, 6.783, 13.201], [7.622, 13.758, 13.193], [5.382, 3.176, 13.153], [2.2, 10.162, 13.133], [1.76, 6.642, 13.127], [5.569, 13.632, 13.157], [3.973, 4.695, 13.357], [0.796, 11.687, 13.388], [6.85, 4.326, 13.966], [3.643, 11.313, 13.974], [7.673, 14.374, 15.15], [9.678, 16.385, 14.354], [5.943, 9.446, 14.371], [8.751, 11.868, 16.02], [10.746, 13.913, 15.402], [5.452, 16.295, 14.929], [5.246, 5.409, 15.796], [7.31, 7.032, 15.405], [8.841, 9.232, 14.895], [5.892, 12.052, 15.554], [9.265, 4.926, 15.577], [3.883, 7.483, 15.114], [5.505, 14.63, 17.619], [7.477, 16.948, 16.789], [4.316, 9.874, 16.847], [6.638, 11.945, 18.179], [8.523, 14.325, 17.964], [10.349, 16.572, 17.551], [4.445, 4.742, 18.152], [5.929, 7.626, 17.907], [8.144, 9.557, 17.783], [10.567, 12.283, 17.915], [7.709, 5.294, 17.905], [9.855, 7.243, 17.817], [6.71, 14.353, 20.337], [8.577, 16.679, 20.337], [6.484, 9.701, 20.337], [8.352, 12.027, 20.337], [10.22, 14.353, 20.337], [5.068, 16.679, 20.337], [6.258, 5.05, 20.337], [8.126, 7.376, 20.337], [9.994, 9.701, 20.337], [4.842, 12.027, 20.337], [9.768, 5.05, 20.337], [4.616, 7.376, 20.337], [4.955, 14.353, 22.793], [6.822, 16.679, 22.793], [4.729, 9.701, 22.793], [6.597, 12.027, 22.793], [8.465, 14.353, 22.793], [10.332, 16.679, 22.793], [4.504, 5.05, 22.793], [6.371, 7.376, 22.793], [8.239, 9.701, 22.793], [10.107, 12.027, 22.793], [8.013, 5.05, 22.793], [9.881, 7.376, 22.793]]}, "structure_relaxed_by_DFT": {"cell_angstrom": [[7.02, 0.0, 0.0], [0.677, 13.955, 0.0], [0.0, 0.0, 28.293]], "elements": ["Mo", "Mo", "Mo", "Mo", "Mo", "Mo", "C", "C", "C", "C", "Mo", "Mo", "Mo", "Mo", "C", "C", "C", "C", "Mo", "Mo", "Mo", "Mo", "Mo", "Mo", "Mo", "Mo", "Mo", "Mo", "Mo", "Mo", "C", "C", "C", "C", "Mo", "Mo", "Mo", "Mo", "C", "C", "C", "C", "Mo", "Mo", "Mo", "Mo", "Mo", "Mo", "Mo", "Mo", "Mo", "Mo", "Mo", "Mo", "C", "C", "C", "C", "Mo", "Mo", "Mo", "Mo", "C", "C", "C", "C", "Mo", "Mo", "Mo", "Mo", "Mo", "Mo", "Li", "Li", "Li", "Li", "Li", "Li", "Li", "Li", "Li", "Li", "Li", "Li", "Li", "Li", "Li", "Li", "Li", "Li", "Li", "Li", "Li", "Li", "Li", "Li", "Li", "Li", "Li", "Li", "Li", "Li", "Li", "Li", "Li", "Li", "Li", "Li", "Li", "Li", "Li", "Li", "Li", "Li", "Li", "Li", "Li", "Li", "Li", "Li"], "positions_angstrom": [[2.748, 0.836, 5.5], [6.596, 7.814, 5.5], [5.554, 0.463, 6.064], [2.382, 7.441, 6.064], [4.606, 5.487, 6.278], [1.435, 12.465, 6.278], [4.188, 2.102, 6.064], [1.017, 9.079, 6.064], [2.575, 5.328, 6.086], [6.423, 12.306, 6.086], [0.549, 5.262, 6.608], [4.397, 12.239, 6.608], [2.688, 3.382, 6.91], [6.536, 10.36, 6.91], [0.608, 3.217, 6.891], [4.456, 10.195, 6.891], [6.092, 6.743, 7.039], [2.92, 13.72, 7.039], [5.583, 3.144, 7.264], [2.412, 10.121, 7.264], [0.728, 1.204, 7.472], [4.576, 8.181, 7.472], [3.727, 0.91, 8.03], [0.555, 7.887, 8.03], [2.688, 6.031, 8.271], [6.536, 13.009, 8.271], [5.586, 5.739, 8.809], [2.415, 12.717, 8.809], [0.778, 3.809, 9.06], [4.626, 10.786, 9.06], [0.285, 0.193, 9.286], [4.134, 7.17, 9.286], [5.719, 3.682, 9.286], [2.548, 10.659, 9.286], [3.641, 3.549, 9.51], [7.489, 10.526, 9.51], [5.891, 1.662, 9.873], [2.722, 8.64, 9.875], [3.813, 1.522, 10.078], [0.643, 8.498, 10.079], [2.194, 4.974, 10.078], [6.04, 11.947, 10.081], [1.727, 1.392, 10.29], [5.578, 8.368, 10.299], [0.755, 6.427, 10.547], [4.602, 13.406, 10.546], [3.657, 6.144, 11.058], [7.495, 13.123, 11.053], [5.82, 4.318, 11.307], [2.645, 11.291, 11.303], [1.774, 3.977, 11.87], [5.621, 10.959, 11.879], [3.942, 2.036, 12.112], [0.778, 9.011, 12.114], [7.293, 5.407, 12.35], [4.114, 12.384, 12.348], [1.872, 1.933, 12.353], [5.732, 8.914, 12.365], [6.818, 1.826, 12.5], [3.66, 8.808, 12.506], [5.792, 6.876, 12.802], [2.598, 13.848, 12.754], [3.76, 6.815, 13.212], [7.582, 13.798, 13.2], [5.351, 3.212, 13.178], [2.168, 10.199, 13.156], [1.732, 6.697, 13.12], [5.542, 13.69, 13.131], [3.919, 4.71, 13.351], [0.742, 11.708, 13.375], [6.828, 4.332, 13.958], [3.613, 11.333, 13.962], [7.685, 14.41, 15.151], [9.689, 16.405, 14.366], [5.931, 9.465, 14.385], [8.74, 11.888, 16.041], [10.757, 13.934, 15.46], [5.47, 16.298, 14.947], [5.226, 5.518, 15.769], [7.311, 7.073, 15.448], [8.813, 9.263, 14.903], [5.853, 12.164, 15.562], [9.225, 5.009, 15.601], [3.841, 7.574, 15.111], [5.439, 14.653, 17.751], [7.414, 16.957, 16.848], [4.339, 9.905, 16.871], [6.616, 11.897, 18.146], [8.48, 14.3, 17.987], [10.272, 16.617, 17.568], [4.502, 4.705, 18.104], [5.98, 7.674, 17.919], [8.266, 9.562, 17.807], [10.516, 12.264, 17.968], [7.729, 5.314, 17.938], [9.916, 7.209, 17.837], [6.713, 14.349, 20.319], [8.58, 16.674, 20.319], [6.487, 9.697, 20.319], [8.355, 12.023, 20.319], [10.222, 14.349, 20.319], [5.07, 16.674, 20.319], [6.261, 5.045, 20.319], [8.129, 7.371, 20.319], [9.997, 9.697, 20.319], [4.845, 12.023, 20.319], [9.771, 5.045, 20.319], [4.619, 7.371, 20.319], [4.958, 14.349, 22.776], [6.825, 16.674, 22.776], [4.732, 9.697, 22.776], [6.6, 12.023, 22.776], [8.468, 14.349, 22.776], [10.335, 16.674, 22.776], [4.506, 5.045, 22.776], [6.374, 7.371, 22.776], [8.242, 9.697, 22.776], [10.11, 12.023, 22.776], [8.016, 5.045, 22.776], [9.884, 7.371, 22.776]]}, "work_of_adhesion_is_capped": "The calculated work to part is larger than the metal's own work of cohesion, so the work of adhesion is the latter. The work to part is the interface's, and a margin of under about 0.1 J/m² doesn't settle which would break first.", "notes_on_the_results": {"warnings": ["The first layer's atoms have moved sideways against one another by 0.9 Å in rms, so that layer has turned or rearranged under the rest of the film, and the results are for that structure. In PET-MAD this placing takes 2.16 J/m² to part, against a median of 2.16 for all 16."]}, "run_times": ["search of a film's placings with PET-MAD (120 atoms): 112 s on 16 vCPUs (Intel Xeon).", "r²SCAN+rVV10 relaxation of a slab, 5 runs (48 to 120 atoms): 20 to 196 s each on 16 vCPUs (AMD EPYC, Intel Xeon)."]}